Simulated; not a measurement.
{"fragment": "CCCHCHCC", "formula": "C6H2", "face": "Mo(111)", "about": "Part of a network of reactions for the thermal atomic layer deposition of Mo on itself. The slab was cut from the crystal at rev-vdW-DF2's lattice (a = 3.149 Å), and is 9.7 Å thick, with its lowest 50% of atoms held. In rev-vdW-DF2 its surface energy is 8% above that of the lowest face that was tried, (110). In rev-vdW-DF2's tests of this slab with Cl, CO and an adatom, a finer k-mesh than the energies' moved an energy of adsorption by up to 0.03 eV (1.5%), a wider cell (where the site was the same) by 0.010 eV (0.6%), and more held layers by 0.06 eV (3.7%), where the percentages are of those energies' mean size.", "method": "Plane-wave PAW DFT. rev-vdW-DF2 made the structures and vibrations, from starts that learned potentials proposed, and r²SCAN+rVV10, optB88-vdW and RPBE are single points on those structures. optB88-vdW is close kin to rev-vdW-DF2, so their agreement shows little, and RPBE has no dispersion, so it binds large fragments too weakly. A star marks what is adsorbed. Each fragment is alone in its cell on a clean face, where a film that grows is crowded and rough. Energies are electronic, with no zero-point energy unless they say so. The slab is Mo84, with its lowest 42 atoms held, in a cell of 1.20 nm² by 25 Å, with a dipole correction. Its k-mesh is 2×2 shifted for structures and 3×3 shifted for energies, which are extrapolated from a Gaussian smearing of 0.2 eV. Each energy had a search for lower electronic states. rev-vdW-DF2's also tested for a magnet, and the other methods have spin only where it found one. Free molecules and solids were relaxed in rev-vdW-DF2 too, in cells and meshes of their own, and each method has one cutoff for them and the slab. Atoms count as bonded within 1.22 times the sum of their covalent radii plus 0.1 Å, and hollows of different stacking aren't told apart. Wavenumbers are with the slab held still, so by the reduced mass the stretch of a bond to one of its atoms is too low, by up to about half where that atom is much the lighter.", "search": "The learned potential PET-MAD relaxed 112 starts, which were made by docking it at random sites. It then tried 96 changes to the lowest. Another learned potential relaxed 144 more starts. DFT relaxed 2 of the proposed structures.", "known_errors": ["Against 9 binding energies of H, O and small molecules on Ru, Rh and Ir, derived from measurements, the mean absolute error was 0.33 eV (29% of the mean size) in rev-vdW-DF2, 0.49 (43%) in r²SCAN+rVV10, 0.33 (29%) in optB88-vdW and 0.29 (25%) in RPBE. In rev-vdW-DF2, all of them were too strong. RPBE's error is mostly that of NH₃ and two alkanes, which it binds too weakly or not at all. In rev-vdW-DF2, 7 differences between them of over 0.2 eV (0.61 on average) were 25% off, and 100% had the right sign. So rev-vdW-DF2 missed our pass mark (0.2 eV and 25%, with differences under 50% off and 85% right in sign). Trends between faces are barely tested. No measured case had a halogen, a precursor or a large ligand, or was on Mo or a compound.", "A random 75 early fragments were searched again, about three times as hard and from another seed. In rev-vdW-DF2 that found a state over 0.1 eV lower (3% of a mean formation energy) in 6 of them, by at most 0.8 eV. The larger ones among them had had about 50 to 65 starts on PET-MAD, where later ones have 112."], "first_starts_that_became_something_else_on_PET-MAD": {"cyclo[CCCCCHCH]*": 2, "cyclo[C(C)CCCHCH]*": 1, "cyclo[CCCH(CHCC)]*": 1, "CCCHCCC* + H*": 1}, "formation_energy_eV": {"reaction": "6 CH4(g) → CCCHCHCC* + 11 H2(g)", "rev-vdW-DF2": 4.74, "r²SCAN+rVV10": 5.48, "optB88-vdW": 5.03, "RPBE": 6.86, "range": "2.12 eV, 38% of their mean size (0.74 eV without RPBE)", "signs": "agree"}, "in_rev-vdW-DF2": {"bonded": "C to 4 Mo (×4); C to 1 Mo (×2)", "bonds_to_the_slab_Å": {"C1–Mo(s)": [2.19, 2.23, 2.23, 2.23], "C2–Mo(s)": [2.27, 2.29, 2.47, 2.51], "C3–Mo(s)": [2.31], "C5–Mo(s)": [2.31], "C7–Mo(s)": [2.28, 2.29, 2.47, 2.51], "C8–Mo(s)": [2.18, 2.22, 2.23, 2.25]}, "own_bonds_Å": {"C1–C2": 1.46, "C2–C3": 1.45, "C3–H4": 1.09, "C3–C5": 1.43, "C5–H6": 1.09, "C5–C7": 1.45, "C7–C8": 1.46}, "bader_charge_e": -3.01, "bader_charges_e": {"C1": -0.9, "C2": -0.52, "C3": -0.14, "H4": 0.05, "C5": -0.14, "H6": 0.05, "C7": -0.52, "C8": -0.89}, "work_function_eV": {"clean": 4.27, "with_it": 4.23}, "d_band_centre_of_the_bonded_atoms_when_clean_eV": -0.17, "largest_move_of_a_slab_atom_Å": 0.17, "wavenumbers_cm-1": "243 258 318 322 351 357 371 402 421 458 510 549 698 753 806 845 946 1070 1147 1171 1313 1315 3033 3047", "poses_and_their_eV_above_it_on_the_structures_mesh": [["C to 4 Mo (×4); C to 1 Mo (×2)", 0.0], ["C to 4 Mo (×3); C to 1 Mo (×2); C to 2 Mo", 0.64]], "structure_Å": "C1 0.00 0.00 0.53; C2 1.06 -0.97 0.79; C3 2.05 -0.97 1.85; H4 1.99 -0.25 2.67; C5 3.14 -1.91 1.85; H6 3.87 -1.87 2.67; C7 3.30 -2.89 0.79; C8 4.41 -3.80 0.53; Mo(s) 0.87 -0.10 -1.52; Mo(s) -1.80 0.38 -0.67; Mo(s) 0.03 2.18 0.07; Mo(s) -0.84 -2.01 0.05; Mo(s) 1.60 -2.59 -0.71; Mo(s) 3.40 -0.50 0.04; Mo(s) 4.18 -2.96 -1.52; Mo(s) 2.51 -4.91 0.05; Mo(s) 5.03 -5.53 -0.65; Mo(s) 6.56 -3.46 0.07"}, "run_times": ["a search for a fragment's poses with the learned potential PET-MAD (92 atoms): 785 s on 16 vCPUs (Intel Xeon).", "relaxations with a learned potential, and not DFT (92 atoms): 20 s on one shared H100.", "rev-vdW-DF2 relaxation of a slab, 3 runs (84 to 92 atoms): 71 to 479 s each on 16 vCPUs (AMD EPYC, Intel Xeon).", "rev-vdW-DF2 single point on a slab, with a search for lower electronic states, 3 runs (84 to 92 atoms): 55 to 929 s each on 16 vCPUs (AMD EPYC, Intel Xeon).", "r²SCAN+rVV10 single point on a slab, with a search for lower electronic states, 2 runs (84 to 92 atoms): 183 to 212 s each on 16 vCPUs (AMD EPYC).", "optB88-vdW single point on a slab, with a search for lower electronic states, 2 runs (84 to 92 atoms): 73 to 81 s each on 16 vCPUs (AMD EPYC, Intel Xeon).", "RPBE single point on a slab, with a search for lower electronic states, 2 runs (84 to 92 atoms): 168 to 214 s each on 16 vCPUs (Intel Xeon).", "rev-vdW-DF2 force constants of an adsorbate by finite differences in the DFT code, 2 runs (92 atoms): 438 to 1,045 s each on 16 vCPUs (AMD EPYC, Intel Xeon)."]}